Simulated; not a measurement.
{"fragment": "TaBr5", "formula": "TaBr5", "covered_by": "H*, 24 in the cell, or 17.2 a nm²", "face": "Al₃Ta(110)", "about": "Part of a network of reactions for the thermal atomic layer deposition of Al3Ta on itself. The slab was cut from the crystal at rev-vdW-DF2's lattice (a = 3.846, c = 8.550 Å), and is 8.1 Å thick, with its lowest 57% of atoms held and Al outermost. In rev-vdW-DF2 it had the lowest surface energy of 23 endings of 9 low-index faces that aren't polar, each in its smallest cell, at chemical potentials midway between those of the film's equilibria with its two neighbouring solids. In rev-vdW-DF2's tests of this slab with Cl, CO and an adatom, a finer k-mesh than the energies' moved an energy of adsorption by up to 0.01 eV (0.7%), a wider cell (where the site was the same) by 0.01 eV (0.6%), and more held layers by 0.04 eV (2.3%), where the percentages are of those energies' mean size.", "method": "Plane-wave PAW DFT in our DFT code. rev-vdW-DF2 made the structures and vibrations, from starts that learned potentials proposed, and r²SCAN+rVV10, optB88-vdW and RPBE are single points on those structures. optB88-vdW is close kin to rev-vdW-DF2, so their agreement shows little. RPBE has no dispersion, so it binds large fragments too weakly, to the slab and to each other. A star marks what is adsorbed. Energies are electronic, with no zero-point energy unless they say so. PET-MAD ran with D3 dispersion. The slab is Al66Ta18, with its lowest 48 atoms held, in a cell of 1.40 nm² by 27.5 Å, with a dipole correction. Its k-mesh is 2×2 shifted for structures and 3×3 for energies, which are extrapolated from a Gaussian smearing of 0.2 eV. Each energy had a search for lower electronic states. rev-vdW-DF2's also tested for a magnet, and the other methods have spin only where it found one. In a bond or a structure the slab's atoms are marked (s) and the layer's (l), and z is from the slab's highest atom under the layer alone. Atoms count as bonded within 1.22 times the sum of their covalent radii plus 0.1 Å, and hollows of different stacking aren't told apart. Wavenumbers are with the slab held still, so by the reduced mass the stretch of a bond to one of its atoms is too low, by up to about half where that atom is much the lighter. The layer is held still too, so the stretch of a heavy atom's bond to one of its light atoms can be several times too low. The layer's copies are spectators, and whatever the equation names is added to them. Every structure has that same count, which stay whole on the slab but are arranged anew, and its energy is taken against the layer alone, as its own search arranged it, which needn't be the lowest way. What is added can squeeze the spectators into the rest of a small cell, which can cost more than on a wide face at this coverage. Only a metal atom that is added, bare or in a complex, may bond to spectators, and not if one of its ligands is their like. Any other bond to one counts as another species, and so as another step. Whether such a layer would form, or last at a process's temperature, isn't tested here.", "the_layer_alone_in_rev-vdW-DF2": {"copies_by_their_bonds": {"H to 2 Al": 11, "H to 1 Al and 1 Ta": 6, "H to 1 Al": 3, "H to 2 Al and 1 Ta": 2, "H to 1 Ta": 2}, "copies_under_a_slab_atom": 1, "it_rebuilds_the_face": "It moves atoms of the slab by up to about 1.6 Å."}, "known_errors": ["Against 9 binding energies of H, O and small molecules on Ru, Rh and Ir, derived from measurements, the mean absolute error was 0.33 eV (29% of the mean size) in rev-vdW-DF2, 0.49 (43%) in r²SCAN+rVV10, 0.33 (29%) in optB88-vdW and 0.29 (25%) in RPBE. In rev-vdW-DF2, all of them were too strong. RPBE's error is mostly that of NH₃ and two alkanes, which it binds too weakly or not at all. In rev-vdW-DF2, 7 differences between them of over 0.2 eV (0.61 on average) were 25% off, and 100% had the right sign. So rev-vdW-DF2 missed our pass mark (0.2 eV and 25%, with differences under 50% off and 85% right in sign). Trends between faces are barely tested. No measured case had a halogen, a precursor or a large ligand, or was on Mo or a compound.", "In all 26 whole reactions that were checked against tabulated enthalpies (of metal halides, carbonyls and RuO₄), all four methods put the way from the gaseous precursor to the film too far uphill, by a mean 1.6 to 1.9 eV a molecule (47% to 57% of the mean size). Their spread doesn't show this error, and how it's shared among the steps is unknown.", "That check is of clean faces. Among spectators only two values were checked, water's binding among O on Ru and CO's barrier to burning among O on Rh (with 0.44 of a layer, against the measured 0.5), and the mean absolute error was 0.18 eV (20% of the mean size) in rev-vdW-DF2, 0.33 (37%) in r²SCAN+rVV10, 0.18 (21%) in optB88-vdW and 0.27 (30%) in RPBE. These are too few for a pass.", "A lower arrangement may exist. A fragment that is no step's reactant has seldom had such a start.", "Of 161 random states and tops on covered faces, a search twice as long from another seed found one lower by over 0.1 eV for 29 (18%), by 1.12 eV at most, and only a higher one for 25. It found one for 1 of the 2 that had none.", "In 14 random cases with no spin in the narrower cells, VASP's r²SCAN+rVV10 gave the saddles' heights over their two ends within 0.008 eV of this program's on average (1.0% of their mean size), and 0.04 eV at worst."], "search": "The learned potential PET-MAD relaxed 112 starts, and then 144 changes to the lowest. The starts brought the free molecule down onto the layer or into a hole in it, or took its poses from the clean face, so a lower form may lie behind a barrier. Some were set aside, as it broke up (31 starts); two spectators came within bonding distance (11 starts); one of the slab's atoms left its site (2 starts). Another learned potential relaxed the lowest again. DFT relaxed 7 of the proposed structures.", "reaction": "TaBr5(g) → TaBr5*", "its_energy_eV": {"covered": {"rev-vdW-DF2": -1.38, "r²SCAN+rVV10": -1.49, "optB88-vdW": -1.51, "RPBE": 0.21, "range": "1.72 eV, 150% of their mean size (0.13 eV without RPBE)", "signs": "differ, but only by RPBE's"}, "clean": {"rev-vdW-DF2": -2.36, "r²SCAN+rVV10": -2.64, "optB88-vdW": -2.37, "RPBE": -0.93}}, "rise_from_the_clean_face_eV": {"rev-vdW-DF2": 0.98, "r²SCAN+rVV10": 1.15, "optB88-vdW": 0.86, "RPBE": 1.14, "range": "0.29 eV, 28% of their mean size (0.29 eV without RPBE)", "signs": "agree"}, "entrance": "PET-MAD pressed the molecule through the layer onto the slab and lifted it off in several ways, and DFT relaxed only the highest point of the lowest one or two, with the height of its centre held and springs that keep its bonds from stretching far, which can raise it. A point whose layer then moved by over 0.8 Å is passed over, so the easiest way in may be lower. It lay 4.0 Å from the slab, and at -0.47 eV against the free molecule in rev-vdW-DF2. So no clear barrier over the gas was seen, but the potential may hide one further in. The layer moved by up to 0.5 Å in that relaxation, so a point further in may lie higher.", "in_rev-vdW-DF2": {"bonded": "Ta to 2 Al; Br to 1 Al; Ta to a spectator's H", "bonded_on_the_clean_face": "Ta to 4 Al and 1 Ta; Br to 1 Al (×4)", "bonds_to_the_slab_Å": {"Ta1–Al(s)": [3.09, 3.28], "Br5–Al(s)": [2.42]}, "own_bonds_Å": {"Ta1–Br2": 2.49, "Ta1–Br3": 2.5, "Ta1–Br4": 2.49, "Ta1–Br5": 2.82, "Ta1–Br6": 2.49}, "bader_charge_e": -0.6, "bader_charges_e": {"Ta1": 1.96, "Br2": -0.49, "Br3": -0.45, "Br4": -0.46, "Br5": -0.69, "Br6": -0.48}, "work_function_eV": {"the_layer_alone": 4.42, "with_it": 5.06}, "to_the_nearest_spectators_Å": ["Ta1–H(l) 1.90", "Br5–H(l) 2.83", "Br6–H(l) 2.89"], "structure_Å": "Ta1 0.00 0.00 2.33; Br2 -1.44 2.00 1.97; Br3 1.93 1.34 3.19; Br4 -0.56 -0.43 4.72; Br5 -2.31 -1.59 2.06; Br6 1.27 -2.10 1.93; Al(s) 0.50 0.26 -0.71; Al(s) -1.93 -0.81 -0.19; H(l) 1.02 0.64 0.87; H(l) -3.26 -2.27 -0.51; H(l) 2.55 -2.63 -0.60"}, "doubts": ["Some of these results are doubtful; see the notes after them."], "notes_on_the_results": {"doubts": ["TaBr5*, with the layer, moves an atom of the slab by about 1.43 Å, so it doesn't simply lie on the face as that was cut.", "On PET-MAD 37 of 112 starts of TaBr5* broke up, so it may split where it reaches the slab, as most of those starts put it in a ready hole in the layer. Its state is only the lowest that stayed whole."]}, "run_times": ["a search for a fragment's layers with the learned potential PET-MAD (117 atoms): 1,854 s on 16 vCPUs (AMD EPYC).", "anneals by molecular dynamics, and relaxations with a learned potential, and not DFT (108 atoms): 93 s on one shared H100.", "relaxations with a learned potential, and not DFT, 2 runs (108 to 114 atoms): 1 to 4 s each on one shared H100.", "rev-vdW-DF2 relaxation of a slab in our DFT code, 12 runs (108 to 114 atoms): 49 to 500 s each on 16 vCPUs (AMD EPYC, Intel Xeon).", "rev-vdW-DF2 single point on a slab in our DFT code, with a search for lower electronic states, 8 runs (108 to 114 atoms): 19 to 637 s each on 16 vCPUs (AMD EPYC, Intel Xeon).", "a search for a fragment's poses with the learned potential PET-MAD (90 atoms): 463 s on 16 vCPUs (AMD EPYC).", "a search for a fragment's poses among spectators with the learned potential PET-MAD (114 atoms): 1,862 s on 16 vCPUs (AMD EPYC).", "r²SCAN+rVV10 single point on a slab in our DFT code, with a search for lower electronic states, 4 runs (108 to 114 atoms): 248 to 623 s each on 16 vCPUs (Intel Xeon).", "optB88-vdW single point on a slab in our DFT code, with a search for lower electronic states, 4 runs (108 to 114 atoms): 116 to 209 s each on 16 vCPUs (Intel Xeon).", "RPBE single point on a slab in our DFT code, with a search for lower electronic states, 4 runs (108 to 114 atoms): 35 to 200 s each on 16 vCPUs (AMD EPYC, Intel Xeon).", "rev-vdW-DF2 force constants of an adsorbate by finite differences in our DFT code (114 atoms): 734 s on 16 vCPUs (Intel Xeon).", "rev-vdW-DF2 relaxation with a molecule's height held in our DFT code, with the learned potential PET-MAD choosing the steps, 2 runs (114 atoms): 212 to 486 s each on 16 vCPUs (AMD EPYC, Intel Xeon)."]}